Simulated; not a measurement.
{"formula": "Sr2SnS4", "space_group": "P2_1/c", "property": "spin–orbit splittings at the band edges", "method": {"name": "r²SCAN with spin–orbit coupling", "program": "dft", "known_error": "In our tests on 11 semiconductors with no atom heavier than tellurium, r²SCAN's split-off energies were typically 5% under the measured ones (in Carrier and Wei, arXiv:cond-mat/0403409), while its gaps are usually too narrow, and its spin splittings have had only one test against measurement (Sakano et al., arXiv:1205.3005)."}, "notes": ["The bands, and so the gap, were made self-consistent with spin–orbit coupling, with no atom moved.", "The crystal has an inversion, which with time reversal keeps every level twofold, so no band's spins are split.", "The remaining notes are on the crystal's structure and ground state.", "The gap in r²SCAN+rVV10 is typically 20 to 30% too narrow, by our tests."], "caution": "The crystal's structure or ground state is in some doubt; see the notes after the results.", "structure": {"cell": {"a": 8.367, "b": 8.15, "c": 11.458, "beta": 111.38}, "sites": [["Sr", "4e", 0.0462, 0.2184, 0.3621], ["Sr", "4e", 0.4518, 0.1362, 0.1781], ["Sn", "4e", 0.2938, 0.6863, 0.9815], ["S", "4e", 0.0694, 0.6192, 0.4198], ["S", "4e", 0.2349, 0.0227, 0.6075], ["S", "4e", 0.2723, 0.597, 0.7774], ["S", "4e", 0.4306, 0.1887, 0.9093]], "relaxed_in": "r²SCAN+rVV10", "starting_structure": "a guess, made by putting other elements into another crystal's structure, and relaxing or resizing it with learned potentials"}, "values": {"r²SCAN_gap_without_the_coupling_eV": 2.35, "r²SCAN_gap_with_the_coupling_eV": 2.35, "valence_top_at": "Γ", "conduction_bottom_at": "Γ", "valence_spin_splitting_meV": 0, "valence_spin_splitting_coefficient_α_eV_Å": 0, "conduction_spin_splitting_meV": 0, "conduction_spin_splitting_coefficient_α_eV_Å": 0}, "ground_state": {"method": "r²SCAN+rVV10", "program": "dft", "energy_above_hull_meV_per_atom": 46, "magnetic_order": "none"}, "notes_on_the_results": {"notes": ["Without the coupling, neither edge is a threefold level that lies clear of the other bands, so no split-off energy is given.", "The remaining notes are on the crystal's structure and ground state.", "Another structure of this formula, a measured one (COD 1536641) in space group Ama2, lies 26 meV per atom below the crystal."]}, "run_times": {"this_property": ["r²SCAN single point (28 atoms, 18 k-points): 33 s on 4 vCPUs (Intel Xeon).", "r²SCAN single point (28 atoms, 60 k-points): 12 s on 16 vCPUs (AMD EPYC).", "r²SCAN single point with band energies, 2 runs (28 atoms, 18 k-points): 11 s (bands at 11 k-points) and 26 s (bands at 56 k-points) on 16 vCPUs (Intel Xeon).", "r²SCAN+SOC single point with band energies (28 atoms, 18 k-points, with a search for the band edges over many further k-points): 41 s on 16 vCPUs (Intel Xeon).", "Together these used 26 vCPU-minutes."]}}